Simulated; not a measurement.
{"formula": "SrGa2Ge2O8", "space_group": "P2_1/c", "property": "spin–orbit splittings at the band edges", "method": {"name": "r²SCAN with spin–orbit coupling", "program": "dft", "known_error": "In our tests on 11 semiconductors with no atom heavier than tellurium, r²SCAN's split-off energies were typically 5% under the measured ones (in Carrier and Wei, arXiv:cond-mat/0403409), while its gaps are usually too narrow, and its spin splittings have had only one test against measurement (Sakano et al., arXiv:1205.3005)."}, "notes": ["The bands, and so the gap, were made self-consistent with spin–orbit coupling, with no atom moved.", "The crystal has an inversion, which with time reversal keeps every level twofold, so no band's spins are split.", "The remaining notes are on the crystal's structure and ground state.", "The gap in r²SCAN is typically 20 to 30% too narrow, by our tests."], "values": {"r²SCAN_gap_without_the_coupling_eV": 3.94, "r²SCAN_gap_with_the_coupling_eV": 3.94, "valence_top_at": "Γ", "conduction_bottom_at": "Γ", "valence_spin_splitting_meV": 0, "valence_spin_splitting_coefficient_α_eV_Å": 0, "conduction_spin_splitting_meV": 0, "conduction_spin_splitting_coefficient_α_eV_Å": 0}, "structure": {"cell": {"a": 8.592, "b": 9.694, "c": 9.214, "beta": 90.51}, "sites": [["Sr", "4e", 0.2499, 0.0869, 0.1152], ["Ga", "4e", 0.069, 0.6934, 0.0532], ["Ga", "4e", 0.4329, 0.0762, 0.7348], ["Ge", "4e", 0.0618, 0.0799, 0.7428], ["Ge", "4e", 0.4411, 0.6986, 0.0575], ["O", "4e", 0.0166, 0.0789, 0.3089], ["O", "4e", 0.0666, 0.6271, 0.6183], ["O", "4e", 0.0697, 0.1976, 0.6001], ["O", "4e", 0.2448, 0.075, 0.8292], ["O", "4e", 0.2614, 0.6348, 0.0022], ["O", "4e", 0.4243, 0.1981, 0.5843], ["O", "4e", 0.433, 0.6296, 0.6174], ["O", "4e", 0.4809, 0.0917, 0.3055]], "relaxed_in": "r²SCAN", "starting_structure": "a measured one from the Crystallography Open Database"}, "ground_state": {"method": "r²SCAN", "program": "dft", "energy_above_hull_meV_per_atom": 0, "magnetic_order": "none"}, "notes_on_the_results": {"notes": ["Without the coupling, neither edge is a threefold level that lies clear of the other bands, so no split-off energy is given."]}, "run_times": {"this_property": ["r²SCAN+SOC single point with band energies (52 atoms, 16 k-points, with a search for the band edges over many further k-points): 75 s on 16 vCPUs (AMD EPYC)."]}}